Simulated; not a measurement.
{"step": "Al(N(CH3)2)3Cl* → Al(N(CH3)2)3* + Cl*", "face": "γ-TiAl(110)", "about": "Part of a network of reactions for the thermal atomic layer deposition of TiAl on itself. The slab was cut from the crystal at rev-vdW-DF2's lattice (a = 2.808, c = 4.064 Å), and is 8.4 Å thick, with its lowest 57% of atoms held and Al outermost. Its indices are those of the usual four-atom cell, whose a is √2 times that one. In rev-vdW-DF2 it had the lowest surface energy, by only 1 to 3%, of 8 endings of 5 low-index faces that aren't polar, each in its smallest cell, at chemical potentials midway between those of the film's equilibria with its two neighbouring solids. In rev-vdW-DF2's tests of this slab with Cl, CO and an adatom, a finer k-mesh than the energies' moved an energy of adsorption by up to 0.02 eV (1.3%), a wider cell (where the site was the same) by 0.02 eV (1.4%), and more held layers by 0.09 eV (6.0%), where the percentages are of those energies' mean size. The film is taken to be this form of the crystal, though it may grow in another, or be amorphous. The clean slab has no moment in rev-vdW-DF2, but r²SCAN+rVV10 has a magnetic state that is 5 meV an atom lower, which isn't used.", "method": "Plane-wave PAW DFT in our DFT code. rev-vdW-DF2 made the structures and vibrations, from starts that learned potentials proposed, and r²SCAN+rVV10, optB88-vdW and RPBE are single points on those structures. optB88-vdW is close kin to rev-vdW-DF2, so their agreement shows little, and RPBE has no dispersion, so it binds large fragments too weakly. A star marks what is adsorbed. Each fragment is alone in its cell on a clean face, where a film that grows is crowded and rough. Energies are electronic, with no zero-point energy unless they say so. The slab is Al64Ti48, with its lowest 64 atoms held, in a cell of 1.83 nm² by 27.5 Å, with a dipole correction. Its k-mesh is 2×2 shifted for structures and 2×2 shifted for energies, which are extrapolated from a Gaussian smearing of 0.2 eV. Each energy had a search for lower electronic states. rev-vdW-DF2's also tested for a magnet, and the other methods have spin only where it found one. Wavenumbers are with the slab held still, so by the reduced mass the stretch of a bond to one of its atoms is too low, by up to about half where that atom is much the lighter. Reactants and products are each at their lowest found, and apart, from runs that aren't among those timed here. For a metal complex that any cycle doses, a whole silane, H2, O2, O3 and N2O, that is only among the forms in which it lands from the gas. Atoms count as bonded within 1.22 times the sum of their covalent radii plus 0.1 Å, and hollows of different stacking aren't told apart.", "search": "The learned potential PET-MAD began 18 scans and 40 guesses with the bonds half made, and refined the lowest, which it also tried at 24 other places. Another learned potential climbed from 32 copies of the lowest tops. DFT tried 2 of the lowest paths, and a lower one may exist. Moves between sites and conformers are taken to be faster than the step. One calculator jumped between all these structures, which is the likely cause of any warning on its trajectory's energy.", "known_errors": ["Against 15 barriers of small molecules on Ru, Rh, Ir and NiAl, derived from measurements (three are those of functionals that match molecular beams, one of them RPBE), the mean absolute error was 0.41 eV (46% of the mean size) in rev-vdW-DF2, 0.50 (55%) in r²SCAN+rVV10, 0.35 (39%) in optB88-vdW and 0.16 (18%) in RPBE. On average rev-vdW-DF2 put the 7 from the gas 0.56 eV (77%) too low, the 5 splittings on the surface 0.29 eV (31%) too low and the 3 recombinations 0.28 eV (22%) too high. In rev-vdW-DF2, 29 differences between them of over 0.2 eV (0.87 on average) were 58% off, and 86% had the right sign. So rev-vdW-DF2 missed our pass mark (0.2 eV and 25%, with differences under 50% off and 85% right in sign). RPBE met it. Trends between faces are barely tested. No measured case had a halogen, a precursor or a large ligand, or was on Mo or a silicide.", "In all 26 whole reactions that were checked against tabulated enthalpies (of metal halides, carbonyls and RuO₄), all four methods put the way from the gaseous precursor to the film too far uphill, by a mean 1.6 to 1.9 eV a molecule (47% to 57% of the mean size). Their spread doesn't show this error, and how it's shared among the steps is unknown.", "A random 162 steps were searched again on PET-MAD alone, about three times as hard and from another seed. In rev-vdW-DF2 its top was over 0.1 eV lower (about 14% of a typical barrier) in 24, and that much higher in 11. Only 10 of the lower ones were converged saddles that lead to the products, and those were at most 0.5 eV lower.", "As a test of the program alone, VASP made r²SCAN+rVV10 single points on the same structures for 1099 steps of smaller fragments without spin. Its barriers differed from our DFT code's by a mean 0.004 eV (0.6% of their mean size), and by at most 0.03."], "outcome": "The top is a saddle that was converged on DFT's forces, with a negative curvature along its mode. DFT relaxations from its two sides gave the structures before and after it. Those could stop at 0.05 eV/Å, so either may be a shelf and no true minimum.", "top_above_the_reactants_eV": {"rev-vdW-DF2": 0.96, "r²SCAN+rVV10": 1.03, "optB88-vdW": 0.98, "RPBE": 0.73, "range": "0.30 eV, 32% of their mean size (0.07 eV without RPBE)"}, "reaction_energy_eV": {"rev-vdW-DF2": 0.12, "r²SCAN+rVV10": 0.15, "optB88-vdW": 0.2, "RPBE": -0.05, "range": "0.25 eV, 192% of their mean size (0.08 eV without RPBE)", "signs": "differ, but only by RPBE's"}, "rates": {"about": "By transition-state theory, at kT/h over the highest in free energy of the top and the two sides, with no tunnelling, diffusion or count of equivalent paths. Where two fragments meet, a constant is per site, and is to be multiplied by both coverages. The adsorbate's atoms vibrate harmonically on a rigid slab, with imaginary modes and those under 50 cm⁻¹ raised to that, which understates the entropy of what is loosely bound.", "°C": [200, 300, 400], "forward": {"rev-vdW-DF2_zero_point_change_to_the_top_eV": -0.06, "rev-vdW-DF2_prefactor_over_the_top_at_300_°C_per_s": "4.4e+13", "log10_rate_constant_per_s": {"rev-vdW-DF2": [4.0, 5.7, 6.9], "r²SCAN+rVV10": [3.3, 5.1, 6.4], "optB88-vdW": [3.8, 5.5, 6.8], "RPBE": [6.4, 7.7, 8.6], "range": [3.1, 2.6, 2.2], "range_without_RPBE": [0.7, 0.6, 0.5]}}, "backward": {"rev-vdW-DF2_zero_point_change_to_the_top_eV": 0.02, "rev-vdW-DF2_prefactor_over_the_top_at_300_°C_per_s": "4.3e+12", "log10_rate_constant_per_s": {"rev-vdW-DF2": [3.4, 5.0, 6.2], "r²SCAN+rVV10": [3.1, 4.7, 5.9], "optB88-vdW": [4.1, 5.6, 6.7], "RPBE": [4.1, 5.6, 6.6], "range": [1.0, 0.9, 0.8], "range_without_RPBE": [1.0, 0.9, 0.8]}}}, "in_rev-vdW-DF2": {"apart": {"Al(N(CH3)2)3Cl*": "Al to 1 Al; N to 1 Al (×3)", "Al(N(CH3)2)3*": "Al to 4 Al and 1 Ti; N to 1 Al (×2)", "Cl*": "Cl to 2 Al"}, "along_the_path": {"before": {"eV_against_the_top_on_the_structures_mesh": -0.69, "parting_Al1–Cl29_Å": 2.19, "bonded": "N to 1 Al (×2)"}, "top": {"eV_against_the_top_on_the_structures_mesh": 0.0, "parting_Al1–Cl29_Å": 2.95, "bonded": "Al to 2 Al; N to 1 Al (×2); Cl to 1 Al"}, "after": {"eV_against_the_top_on_the_structures_mesh": -0.5, "parting_Al1–Cl29_Å": 4.2, "bonded": "Al to 2 Al and 1 Ti; N to 1 Al (×2); Cl to 2 Al"}}, "at_the_top": {"bonds_to_the_slab_Å": {"Al1–Al(s)": [3.0, 3.07], "N15–Al(s)": [2.08], "N24–Al(s)": [2.02], "Cl29–Al(s)": [2.25]}, "own_bonds_Å": {"Al1–N6": 1.82, "C2–N6": 1.45, "N6–C7": 1.46, "Al1–N15": 1.93, "C11–N15": 1.49, "N15–C16": 1.49, "Al1–N24": 1.96, "C20–N24": 1.48, "N24–C25": 1.49}, "bader_charge_e": -1.28, "bader_charges_e": {"Al1": 2.2, "C2": 0.35, "N6": -1.37, "C7": 0.35, "C11": 0.28, "N15": -1.52, "C16": 0.27, "C20": 0.27, "N24": -1.52, "C25": 0.28, "Cl29": -0.86}, "work_function_eV": {"clean": 4.27, "with_it": 3.88}, "largest_move_of_a_slab_atom_Å": 0.26, "wavenumbers_cm-1": "78i 45 53 61 71 92 111 121 140 143 165 179 190 199 207 221 227 241 251 259 272 274 285 327 348 351 379 400 438 481 526 555 620 873 878 965 1002 1008 1052 1063 1068 1077 1079 1087 1121 1129 1133 1141 1196 1199 1246 1370 1383 1392 1398 1405 1408 1412 1418 1420 1424 1430 1434 1437 1449 1449 1453 1460 1467 2834 2859 2861 2862 2884 2894 2903 2907 2952 2959 2961 2963 2993 2998 3001 3033 3042 3052", "structure_Å": "Al1 0.00 0.00 2.61; C2 0.72 -0.16 5.39; H3 1.80 0.02 5.52; H4 0.23 0.09 6.36; H5 0.57 -1.24 5.24; N6 0.13 0.62 4.32; C7 0.22 2.04 4.63; H8 -0.38 2.28 5.52; H9 -0.13 2.66 3.80; H10 1.27 2.35 4.84; C11 -0.12 -2.93 2.88; H12 0.40 -3.87 2.63; H13 -1.12 -2.99 2.43; H14 -0.21 -2.85 3.98; N15 0.65 -1.79 2.31; C16 2.06 -1.95 2.76; H17 2.15 -1.87 3.85; H18 2.71 -1.20 2.29; H19 2.43 -2.96 2.47; C20 -2.37 1.49 2.67; H21 -2.28 1.56 3.77; H22 -1.80 2.29 2.18; H23 -3.44 1.63 2.41; N24 -1.91 0.15 2.21; C25 -2.76 -0.84 2.91; H26 -2.63 -1.84 2.48; H27 -3.83 -0.57 2.77; H28 -2.54 -0.86 3.99; Cl29 2.57 1.44 2.45; Al(s) 0.49 -1.77 0.24; Al(s) -1.90 -0.08 0.21; Al(s) 2.76 1.48 0.20"}}, "notes": ["Whatever has over nine atoms other than H is in a wider cell than the rest. Each energy is taken against its own cell's clean slab."], "run_times": ["a search for a fragment's poses with the learned potential PET-MAD (141 atoms): 1,342 s on 16 vCPUs (AMD EPYC).", "a search for a step's saddles with the learned potential PET-MAD (141 atoms): 2,510 s on 16 vCPUs (AMD EPYC).", "rev-vdW-DF2 search for a saddle and its ends in our DFT code, with the learned potential PET-MAD choosing the steps (141 atoms): 1,152 s on 16 vCPUs (AMD EPYC).", "rev-vdW-DF2 relaxation of a slab in our DFT code (112 atoms): 58 s on 16 vCPUs (AMD EPYC).", "rev-vdW-DF2 single point on a slab in our DFT code, with a search for lower electronic states, 3 runs (112 to 141 atoms): 32 to 501 s each on 16 vCPUs (AMD EPYC).", "r²SCAN+rVV10 single point on a slab in our DFT code, with a search for lower electronic states, 2 runs (112 to 141 atoms): 96 to 223 s each on 16 vCPUs (AMD EPYC).", "optB88-vdW single point on a slab in our DFT code, with a search for lower electronic states, 2 runs (112 to 141 atoms): 53 to 140 s each on 16 vCPUs (AMD EPYC, Intel Xeon).", "RPBE single point on a slab in our DFT code, with a search for lower electronic states, 2 runs (112 to 141 atoms): 35 to 163 s each on 16 vCPUs (AMD EPYC, Intel Xeon).", "searches for saddles and their ends with a learned potential, and not DFT (141 atoms): 12 s on one shared H100.", "rev-vdW-DF2 force constants of an adsorbate by finite differences in our DFT code, 5 runs (141 atoms): 940 to 2,382 s each on 16 vCPUs (AMD EPYC, Intel Xeon)."]}